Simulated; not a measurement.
{"formula": "Ti3Ga0.5Ge0.5C2", "space_group": "P6_3/mmc", "property": "random alloy", "of": {"alloy": "Ti3Ga1-xGexC2", "x": 0.5}, "method": {"name": "r²SCAN on a special quasirandom cell of 96 atoms, at 0 K and without the entropy of mixing", "program": "The DFT code, and icet 4.0 for the arrangement", "known_error": "We have no test on such alloys, and in our tests on eight alloys of two metals, the mixing energy missed the measured or fitted one by 17 meV per atom on average, and by 48 in Cu–Au."}, "notes": ["In our tests two codes' mixing energies differed by up to 1.3 meV per atom, which here would be 0.03 eV in the interaction parameter.", "Neither end member was found to have moments, and the cell was calculated without spin.", "The distances are means over each shared site's 12 nearest atoms."], "values": {"mixing_energy_meV_per_atom": -9.7, "interaction_parameter_eV_per_shared_site": -0.232, "formation_energy_eV_per_atom": -0.948, "density_g_per_cm3": 5.35, "volume_Å3_per_atom": 12.36, "volume_above_vegards_law_percent": -0.1, "mean_nearest_neighbour_distances_Å": {"Ti–Ga": 2.79, "Ti–Ge": 2.78, "Ga–Ga": 3.04, "Ga–Ge": 3.08, "Ge–Ge": 3.15}}, "structure": {"cell": {"a": 3.085, "c": 18.004}, "sites": [["Ti", "2a", 0, 0, 0], ["Ti", "4f", "1/3", "2/3", 0.1312], [{"Ga": 0.5, "Ge": 0.5}, "2b", 0, 0, 0.25], ["C", "4f", "1/3", "2/3", 0.5716]], "relaxed_in": "r²SCAN", "starting_structure": "one between the relaxed Ti3GaC2 and Ti3GeC2, both begun in the structure of Ti3GaC2, which is a calculated one from the Materials Cloud three-dimensional crystals database, as copied in the data set Massive Atomic Diversity"}, "ground_state": {"method": "r²SCAN", "program": "dft", "energy_above_hull_meV_per_atom": 0}, "notes_on_the_results": {"notes": ["The mixing energy takes the end members on the cell's own k-points, and would be −9.7 meV per atom with them on their usual meshes. In our tests on small cells of metals, the k-points left errors of up to 4 meV per atom in the mixing energy.", "The structure is the supercell's average, in Ti3GaC2's symmetry, and the atoms lie up to 0.11 Å from its sites. A learned potential took the relaxation's first steps, and DFT finished it.", "The formation energy is relative to ω-Ti (lower in r²SCAN than its usual form), α-Ga, diamond Ge and graphite."]}, "run_times": {"this_property": ["r²SCAN single point, 5 runs (12 atoms): from 6 s (288 k-points, light settings) to 16 s (288 k-points, spin-polarised, light settings) on 4 vCPUs, summing to 49 s.", "r²SCAN relaxation (12 atoms, 288 k-points, 5 steps): 11 s on 4 vCPUs (Intel Xeon 6975P-C).", "r²SCAN single point with band energies (12 atoms, 507 k-points, bands at 153 k-points): 19 s on 4 vCPUs (Intel Xeon 6975P-C).", "The learned potential PET-MAD, first guess at the structure, which DFT may not use (12 atoms): 10 s on 4 vCPUs (AMD EPYC).", "r²SCAN single point, 7 runs (12 atoms): from 10 s (288 k-points, light settings) to 34 s (576 k-points) on 4 vCPUs (AMD EPYC), summing to 2.2 min.", "r²SCAN single point (96 atoms, 72 k-points): 4.1 min on 16 vCPUs (AMD EPYC).", "r²SCAN relaxation, 2 runs: 8 s (12 atoms, 432 k-points, 6 steps) and 5.2 min (96 atoms, 50 k-points, 4 steps) on 16 vCPUs (AMD EPYC).", "r²SCAN single point with band energies (12 atoms, 507 k-points, bands at 153 k-points): 7 s on 16 vCPUs (AMD EPYC).", "The learned potential PET-MAD, relaxations of the shaken end members, with the choice of their supercell (96 atoms): 64 s on 4 vCPUs (AMD EPYC).", "icet and the learned potential PET-MAD, search for a special quasirandom structure, and its relaxation to start DFT from (96 atoms): 55 s on 4 vCPUs (AMD EPYC).", "Together these used 3.0 vCPU-hours.", "Its runs, timed or not, include those on its pure end members."]}}